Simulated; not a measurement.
{"formula": "CeRu4P12", "space_group": "Im-3", "property": "relaxed structure and ground state", "method": {"name": "r²SCAN0", "program": "dft", "in_general": "The crystal is relaxed with density functional theory in a plane-wave PAW code, using r²SCAN0, a hybrid of r²SCAN with a quarter of exact exchange, with spin. DFT starts from a learned potential's guess (PET-MAD or PET-OMat) where that lies near the starting structure, and from the starting structure too where the guess goes far. A few collinear magnetic orders are tried wherever a moment survives, and the relaxation keeps the starting symmetry unless such an order lowers it. All this is at 0 K, for perfectly ordered crystals, without zero-point energy, spin–orbit coupling, a Hubbard U or long-range dispersion forces. Here r²SCAN relaxes each crystal first and searches its magnetic orders. r²SCAN0 then relaxes it again on a coarser k-mesh, and its energy is corrected to the usual mesh by the change that r²SCAN shows between the two. In HSE06, where we tested it, that leaves an error of about 2 meV per atom in an insulator, and up to 20 in a metal. Where both functionals give a crystal no moments and a gap of over 0.15 eV, and r²SCAN shows that the coarser mesh displaces its structure, that is corrected in the same way.", "caveats": ["Elemental Ce has several states of the f electrons in r²SCAN0, and we haven't checked that the lowest is found. So a formation energy is less sure than usual."]}, "notes": ["Ce's 4f electrons are in the valence. Functionals often place such levels poorly, and we haven't tested r²SCAN0 on them.", "Elemental Ce has several states of the f electrons in r²SCAN0, and we haven't checked that the lowest is found. So a formation energy is less sure than usual."], "values": {"volume_Å3_per_atom": 15.12, "density_g_per_cm3": 5.92, "formation_energy_eV_per_atom": -0.919, "band_gap_eV": 0.81, "least_direct_gap_eV": 0.87, "magnetic_order": "antiferromagnetic", "net_spin_moment_μB_per_formula_unit": 0.0, "largest_atomic_spin_moment_μB": 0.96}, "structure": {"cell": {"a": 8.01}, "sites": [["Ce", "2a", 0, 0, 0], ["Ru", "8c", 0.25, 0.25, 0.25], ["P", "24g", 0, 0.1434, 0.3587]], "relaxed_in": "r²SCAN0", "starting_structure": "a calculated one from the Materials Project", "before_relaxation": {"space_group": "Im-3", "cell": {"a": 8.055}, "sites": [["Ce", "2a", 0, 0, 0], ["Ru", "8c", 0.25, 0.25, 0.25], ["P", "24g", 0, 0.1433, 0.3565]]}}, "notes_on_the_results": {"notes": ["Relaxed CeRu₄P₁₂: space group Im-3, 17 atoms in the primitive cell, 15.12 Å³ per atom, 5.92 g/cm³", "Neighbours: Ce has 12 P at 3.09 Å and 8 Ru at 3.47 Å. Ru has 6 P at 2.34 Å and 2 Ce at 3.47 Å [RuP₆ octahedron, angles 82 to 98°]. P has 2 P at 2.26 and 2.30 Å, 2 Ru at 2.34 Å and 1 Ce at 3.09 Å.", "Formation energy: −0.919 eV per atom, from distorted fcc Ce (space group I4/mmm, ferromagnetic in the lowest state that our search found in r²SCAN0), hcp Ru (space group P6_3/mmc) and black P (space group Cmce; measured enthalpies usually start from red P or else from white P, which lies higher).", "Magnetism: undecided, since the states that were compared may fill their orbitals differently. The results here are for the one that ends lowest, which is antiferromagnetic, with no net moment. That doubt is from r²SCAN's search. Spins are opposed in all of the Ce–Ce pairs at 6.94 Å and in none at 8.01 Å. The spins form alternating (100) layers, 4.0 Å apart. The moments within atomic spheres, whose radii are about 0.4 of each atom's shortest bond and so grow with it, are Ce ±0.96 μB. r²SCAN searched the magnetic orders from four collinear starts, and its best whose large Ce spins aren't parallel was then relaxed in r²SCAN0 too. In r²SCAN0 that lies 100 meV per Ce below the state whose large Ce spins are parallel, give or take 850 on these k-meshes, which is too little to rank them. So that difference isn't given as the energy between orders.", "The d or f electrons can settle in several states. Started with a U on them, they end 5 meV per atom lower than from the usual start, before r²SCAN0 moves any atom, and that state is given. The U itself isn't in the result.", "r²SCAN had relaxed the crystal to 15.43 Å³ per atom.", "Band gap (r²SCAN0): 0.81 eV, indirect. The least direct gap is 0.87 eV. That is in the zone of the magnetic cell, which is twice as large as the crystal's primitive cell and folds its bands. On this structure r²SCAN's gap is 0.43 eV, and its least direct gap is 0.51 eV."]}, "run_times": {"this_calculation": ["r²SCAN single point, 11 runs: from 11 s (17 atoms, 5×5×5 k-mesh, light settings) to 6.3 min (17 atoms, 6×6×6 k-mesh, spin-polarised) on 4 vCPUs, summing to 26 min.", "r²SCAN single point, 9 runs (spin-polarised): from 12 s (17 atoms, 6×6×6 k-mesh, light settings) to 4.7 min (34 atoms, 5×5×5 k-mesh) on 16 vCPUs, summing to 16 min.", "r²SCAN relaxation (17 atoms, 6×6×6 k-mesh, spin-polarised, 5 steps): 58 s on 16 vCPUs (AMD EPYC).", "r²SCAN0 single point, 5 runs (spin-polarised): from 2.6 min (17 atoms, 32 k-points) to 8.9 min (34 atoms, 3×3×3 k-mesh) on 16 vCPUs, summing to 28 min.", "r²SCAN0 single point (34 atoms, 3×3×3 k-mesh, spin-polarised): 2.1 min on 32 vCPUs (Intel Xeon).", "PBEsol+U single point, 6 runs (spin-polarised): from 9 s (17 atoms, 3×3×3 k-mesh) to 52 s (34 atoms, 2×2×2 k-mesh) on 4 vCPUs, summing to 2.9 min.", "PBEsol+U search for the lowest filling of the orbitals, 3 runs (spin-polarised, light settings): from 16 s (17 atoms, 3×3×3 k-mesh) to 71 s (34 atoms, 2×2×2 k-mesh) on 4 vCPUs, summing to 2.5 min.", "r²SCAN0 relaxation, 2 runs (spin-polarised, 5 steps): 13 min (17 atoms, 32 k-points) and 23 min (34 atoms, 16 k-points) on 16 vCPUs (Intel Xeon).", "r²SCAN single point with band energies, 3 runs (34 atoms, 5×5×5 k-mesh, spin-polarised): from 44 s to 94 s (both of those: bands at 32 k-points) on 16 vCPUs, summing to 3.5 min.", "r²SCAN0 single point with band energies, 2 runs (34 atoms, 3×3×3 k-mesh, bands at 5 k-points, spin-polarised): 8.3 to 9.2 min each on 32 vCPUs.", "Together these used 35 vCPU-hours."]}}